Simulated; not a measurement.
{"defect": "a dangling bond on Si, backed by two Si and one O", "passivant": "B in place of the Si", "place": "1.3 Å into the Si from interface 1, Si(001) under SiO₂", "stack": "SiO₂ on Si(001)", "series": ["one dangling bond's passivants (at H133, a dangling bond on Si, backed by two Si and one O) in a stack of SiO₂ on Si(001), by the passivant", "B in place of the Si on the dangling bonds in a stack of SiO₂ on Si(001)"], "model": "The clean cell has 258 atoms and is 12.2 × 12.2 Å in the plane. It repeats 18 Å of Si and 12 Å of amorphous SiO₂, with no vacuum. In the plane the Si has r²SCAN's lattice constant (a = 5.444 Å). The film is one small, fully bonded network of about 2.3 g/cm³, which stands in for the glass. The channel's atoms with one, two and three bonds to O number 2, 6 and 2 at interface 1, and 4, 5 and 2 at interface 2. The cell is one of 48 networks that were annealed by switching bonds under a model of springs, with six H atoms on chosen sorts of site. The learned potential PET-MAD relaxed the lowest, and r²SCAN chose among eight for a low energy, a clean gap, a small field in the channel and a usual density. The cell was aged until 47 anneals and pushes with PET-MAD proposed nothing that r²SCAN put 0.01 eV lower. r²SCAN then relaxed its atoms and its period. A real interface has many local structures, and this is only one.", "method": "Plane-wave PAW DFT in our DFT code, with waves that fade out about a cutoff of 510 eV and end at 561, the one k-point (¼, ¼, ¼) and 0.01 eV of Gaussian smearing. The meta-GGA r²SCAN and the screened hybrid HSE06 each relaxed all the atoms, at a fixed lattice. The learned potential PET-MAD, which knows no charge, relaxed 10 starts of the bare defect and 14 with the passivant, and proposed their forms. Rough neutral single points, and then the relaxed states' orbitals, suggested which charges could be stable with the Fermi level between about -1.6 and 2.7 eV on HSE06's scale below. No charge past ±4 was tried, nor past ±2 in a cell that differs from the clean one only by an O atom or an added H. r²SCAN relaxed the likeliest forms, and any that were built by rule, with the charge +1, 0 or −1 when bare and +2, +1, 0, −1 or −2 with the passivant. HSE06 relaxed the lowest of them, and further starts. Each charge's lowest state was then solved again with a free spin and a search for lower electronic states. A charge counts only if it stays at the defect, and its periodic images are removed by this study's own solution of Komsa and Pasquarello's model for layered dielectrics. The single points are only of the charges that HSE06 holds. So small a cell can't show a shallow level. A layer's band edges are calculated apart, in the same functional on a k-mesh, and lined up by the potential at its inner atoms. They are the bulk material's, and lack a thin layer's confinement, though a monolayer's are those of the lone sheet. A crystal's have r²SCAN's shift from spin–orbit coupling, which nothing else has, and a glass's lie in the tails of its bands. No energy has vibrations or temperature.", "known_errors": "Against 10 measured activation energies of H₂'s reaction with dangling bonds and of the H's loss, with zero-point terms, HSE06 was 0.35 eV off on average (16% of their size). That missed our marks, but beat predicting no change between like cases. The others' mean misses were: HISS 0.36 eV (17%), r²SCAN 0.39 eV (18%). At the Si and Ge of a channel, its barriers counted from H₂ in the gas were on average 0.33 eV too low (21%), and its energies to free an H atom 0.48 eV too high (18%). Some of the measured barriers count from H₂ dissolved in the oxide, which could move that first error by 0.1 eV (6%) either way. Those are all in Si, SiGe, SiC or SiO₂, and no other material's, passivant's or step's energy was checked. r²SCAN's anharmonic X–H stretches were on average 2.6% from 12 measured ones, some of them on free surfaces. That failed our check, as it did no better between like cases than predicting no change. Against 10 measured levels of dangling bonds at Si and SiC under SiO₂, HSE06 was 0.58 eV off on average (28% of the gap). That failed our check, as it did no better between like cases than predicting no change. On Si its +1/0 levels were on average 0.31 eV too low (28%), and its 0/−1 levels 0.13 eV too high (12%). On SiC those of a C adatom over a second-layer C, which may not be the measured centre, were 2.01 eV too high (62%). Against 46 measured levels of main-group defects in bulk crystals, placed in the middle of such stacks' channels, HSE06 gave a value for 43, and was 0.13 eV off on average (7% of the gap). That missed our marks, but beat predicting no change between like cases. Against 24 measured levels of transition metals placed likewise, HSE06 was 0.18 eV off on average (13% of the gap). That passed our check. Against 9 measured levels in insulators, which are less surely assigned, HSE06 gave a value for 7, and was 0.54 eV off on average (8% of the insulator's calculated gap), mostly too low. That missed our marks, but beat predicting no change between like cases. Against 36 measured valence offsets at insulators, HSE06 was 0.73 eV off on average (36% of their size), mostly too low. That missed our marks, but beat predicting no change between like cases. HSE06's isotropic hyperfine couplings were a median of 22% from 9 measured ones. That missed our marks, but beat predicting no change between like cases. This stack's HSE06 barrier for holes from Si into amorphous SiO₂, as a mean over its interfaces, is 0.74 eV (17%) under the median of 4 laboratories' measurements. This stack's HSE06 barrier for electrons from the valence edge of Si into amorphous SiO₂, as a mean over its interfaces, is 0.49 eV (12%) under the median of 2 laboratories' measurements. A 4×4 k-mesh moved r²SCAN's formation energies of seven defects by up to 0.03 eV (about 1%) in a stack on Si that is 12 Å wide, and a Si vacancy's by 0.18 eV (about 5%) in one of 11 Å. The search for forms had one round unless the method says two, and it can miss a lower one, above all in a glass. After one round, a harder search put some charge over 0.1 eV lower in r²SCAN in 18 of 70 random defects, by 0.55 eV on average (19% of those formation energies) and up to 1.3. After two, a third round did so in 8 of 50 others, by 0.47 eV on average (23% of those formation energies) and up to 1.0. A state with fewer than two unpaired electrons had our DFT code's light search for lower electronic states, and its standard one lowered none of 180 such states. In 139 defects, VASP's r²SCAN levels on the same structures differed by 0.02 eV on average (0.8% of the first layer's HSE06 gap). In 73 cases drawn at random, a wider search from another seed found a passivated form over 0.1 eV lower in r²SCAN for 21, by up to 3.44 eV (74% of its binding energy). In 69 cases, VASP's r²SCAN binding energy on the same structures differed by 0.03 eV on average (0.5%).", "notes": ["Bare: At a level outside the gap of Si, one of the two charges would in time give its carrier to those bands. It stays at the defect here, since this thin cell's gap is wider or its own atoms hold it.", "With the passivant: Other charges were tried only in r²SCAN, which gave none that HSE06 took up. This cell can't show a shallow level."], "conventions": "Edges, levels and orbitals count from each functional's own valence edge of Si, where that layer comes nearest to the bare defect. A built-in field makes that edge vary with depth, which moves any energy that changes the charge. A binding energy is what it takes to remove the passivant, and a reaction energy is negative where passivation gives energy off. A solid element has its r²SCAN structure, a dense k-mesh, and no spin unless it's Cr, Mn, Fe, Co or Ni. An energy at an edge or at mid-gap has the Fermi level there in Si, and each defect in its lowest held charge. Atoms keep their numbers in the clean stack, added ones follow those, and z runs across the layers. Each near atom is at its periodic image nearest the defect, so a bond may cross the cell's edge. An IAO charge is an atom's charge in our DFT code's intrinsic atomic orbitals.", "band_edges_eV": {"HSE06": {"Si": {"valence": 0.0, "conduction": 1.13}, "amorphous SiO₂": {"valence": -3.6, "conduction": 3.87}}, "HISS": {"Si": {"valence": 0.0, "conduction": 1.41}, "amorphous SiO₂": {"valence": -4.1, "conduction": 4.44}}, "TASK": {"Si": {"valence": 0.0, "conduction": 1.0}, "amorphous SiO₂": {"valence": -3.4, "conduction": 5.1}}, "r²SCAN": {"Si": {"valence": 0.0, "conduction": 0.76}, "amorphous SiO₂": {"valence": -3.01, "conduction": 3.35}}, "G₀W₀ from HSE06, in the bulk crystal, on HSE06's scale, with no like correction to the defect's levels": {"known_error": "G₀W₀'s edges aren't shown to be better than the hybrids'. It has no vertex terms or vibrations, its gap of Si is 1.41 eV, or 26% over the 1.12 measured at room temperature, and a start from r²SCAN made seven crystals' gaps 6 to 15% narrower.", "Si": {"valence": -0.55, "conduction": 0.86}}}, "reaction_energy_at_mid-gap_eV": {"exchanging atoms with α-rhombohedral B and Si": {"HSE06": -0.38, "HISS": -0.32, "r²SCAN": -0.32}}, "effect on the gap of Si": {"bare, it has a deep level in the gap; with the passivant, it is neutral across the gap": ["HSE06", "HISS", "r²SCAN"]}, "lowest_held_charges_as_the_Fermi_level_rises_through_that_gap": {"bare": {"HSE06": ["+1", "0"], "HISS": ["+1", "0"], "TASK": ["0", "−1"], "r²SCAN": ["+1", "0"]}, "passivated": {"HSE06": ["0"], "HISS": ["0"], "r²SCAN": ["0"]}}, "charge_transition_levels_eV": {"bare": {"+1/0": {"HSE06": 0.28, "HISS": 0.4, "TASK": -0.13, "r²SCAN": 0.0}, "0/−1": {"HSE06": 1.22, "HISS": 1.57, "TASK": 1.0, "r²SCAN": 0.97}}, "passivated": "No deep level was found."}, "agreement_of_the_functionals": {"all_give_the_reaction_with_the_elements_one_sign": true, "all_give_one_effect_on_the_gap": true}, "bare_at_mid-gap_in_HSE06": [{"charge": "0", "net_spin_moment_mu_B": 1, "atoms": [{"atom": "Si128", "bonds_angstrom": {"O181": 1.639, "Si112": 2.326, "Si117": 2.331}, "bond_angles_degrees": [103.8, 104.8, 113.2], "iao_charge": 0.54, "iao_charge_in_the_clean_stack": 0.69}], "largest_move_of_a_host_atom_angstrom": {"within 5 Å": 0.03, "beyond": 0.01}, "hirshfeld_spins": {"Si128": 0.58}, "hyperfine_couplings_MHz": [{"atom": "Si128", "isotope": "Si-29", "isotropic": -437.6, "principal_values": [-567.9, -373.8, -371.0]}, {"atom": "Si117", "isotope": "Si-29", "isotropic": -36.2, "principal_values": [-52.8, -28.7, -27.1]}, {"atom": "Si112", "isotope": "Si-29", "isotropic": -34.3, "principal_values": [-48.3, -28.5, -26.3]}, {"atom": "O181", "isotope": "O-17", "isotropic": -28.8, "principal_values": [-44.1, -21.5, -20.7]}], "localised_orbitals": [{"eV": -0.09, "spin": "up", "filling": 1.0, "share_on_the_near_atoms": 0.69, "largest_shares": {"Si128": 0.36, "Si117": 0.08, "Si112": 0.07}}], "included_correction_for_periodic_images_eV": 0.0}], "passivated_in_HSE06": [{"charge": "0", "net_spin_moment_mu_B": 0, "atoms": [{"atom": "B259", "bonds_angstrom": {"O181": 1.344, "Si112": 2.045, "Si117": 2.052}, "bond_angles_degrees": [115.9, 116.1, 124.3], "iao_charge": 0.04}], "new_bonds_angstrom": {"Si112–B259": 2.05, "Si117–B259": 2.05, "O181–B259": 1.34}, "largest_move_of_a_host_atom_angstrom": {"within 5 Å": 0.23, "beyond": 0.1}, "included_correction_for_periodic_images_eV": 0.0, "near_atoms_angstrom": {"B259": [0.0, 0.0, 0.0], "O181": [0.31, -1.07, 0.76], "Si112": [1.58, 1.03, -0.79], "Si117": [-1.9, 0.04, -0.76], "Si130": [0.87, -2.6, 0.54], "Si107": [-1.4, -1.84, -2.15], "Si101": [2.3, -0.72, -2.19], "Si123": [3.5, 1.19, 0.55], "Si100": [0.45, -1.29, -3.5], "Si110": [1.09, 2.98, -2.01], "Si108": [-2.54, 1.86, -2.06], "Si120": [-0.68, -3.66, -0.87], "Si111": [2.87, -2.5, -0.73], "O197": [0.93, -3.14, 2.08], "Si127": [-3.89, -0.12, 0.52], "O256": [3.02, 1.89, 1.94], "O239": [-3.52, -0.89, 1.93]}}], "charges_tried_and_not_held_with_the_passivant": {"r²SCAN": {"+2": "a hole lay in the stack's own filled states, wholly or in part", "+1": "a hole lay in the stack's own filled states, wholly or in part", "−1": "an electron lay in the stack's own empty states, wholly or in part", "−2": "an electron lay in the stack's own empty states, wholly or in part"}}, "run_times": ["r²SCAN relaxation in our DFT code, 6 runs (257 to 258 atoms): 66 to 198 s each on 16 vCPUs (AMD EPYC).", "search of the defect's forms with the learned potential PET-MAD, 2 runs (257 atoms): 154 to 235 s each on 16 vCPUs (AMD EPYC).", "r²SCAN single point with a search for lower states in our DFT code, 4 runs (257 to 258 atoms): 107 to 198 s each on 16 vCPUs (AMD EPYC).", "r²SCAN rough single points on the proposed forms in our DFT code, 3 runs (257 atoms): 48 to 105 s each on 16 vCPUs (AMD EPYC, Intel Xeon).", "HSE06 relaxation in our DFT code, 2 runs (257 to 258 atoms): 15 to 20 s each on one H100.", "HSE06 single point with a search for lower states in our DFT code, 4 runs (257 to 258 atoms): 31 to 43 s each on one H200.", "HSE06 relaxation in our DFT code, 3 runs (257 atoms): 221 to 803 s each on 16 vCPUs (AMD EPYC).", "HISS single point with a search for lower states in our DFT code, 4 runs (257 to 258 atoms): 52 to 60 s each on one H200.", "TASK single point with a search for lower states in our DFT code, 4 runs (257 to 258 atoms): 103 to 207 s each on 16 vCPUs (AMD EPYC).", "r²SCAN relaxation in our DFT code, 9 runs (257 atoms): 11 to 19 s each on one H100.", "r²SCAN single point with a search for lower states in our DFT code (257 atoms): 11 s on one H100.", "HSE06 single point with a search for lower states in our DFT code (257 atoms): 35 s on one H100.", "HISS single point with a search for lower states in our DFT code (257 atoms): 51 s on one H100."]}